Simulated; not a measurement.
{"material": "amorphous SiO₂/largely crystalline HfO₂ with an oxide layer of 50% P and 50% Yb, at 3.6×10¹⁴ cations/cm²", "family": "thinner and thicker dipole layers between amorphous silica and largely crystalline hafnia", "design": {"dopant": "P", "codopant": "Yb", "share": 50, "cations": 4}, "added_cations_1e14_per_cm2": {"P": 1.81, "Yb": 1.81}, "method": "Learned potentials made this structure. NEP89 quenched the two films, and PET-MAD relaxed them, and then, with every mass set to 25 u, melted the middle of the stack at 5000 K, held it at 3200 K for 4.5 ps, cooled it to 1400 K in 9 ps and then to 100 K, and relaxed it. r²SCAN in VASP at 420 eV (PAW, Γ point, dipole correction) then relaxed it for up to 12 steps, towards 0.12 eV/Å. Atoms tagged 0 stayed where the potentials put them, and those tagged 2 moved as one body. A threshold shift is the vacuum step of a blank, which is the same stack with a layer of HfO₂, less this stack's. The learned potential is poor for open 4f shells, so it melted Lu in place of Yb, and only the DFT relaxation tells the two apart. There Yb is trivalent, with its 4f electrons held in the core, so their levels are left out of the gap. In trials with P alone, at eight cations a cell, no chain of bonds joined the silica to the hafnia in 3 of 16 cells. The shift of such a cell is that of two separate faces with the oxide between them, and not of a bonded gate stack. Our DFT code has no PAW file of Eu, Gd or Yb with 4f in the core, so VASP calculated these cells. The undoped ones are our DFT code's. The blank's layer has as many cations as this one. What HSE06 adds to the blank is taken from a blank with eight. No cell was tested for whether bonds still join the silica to the hafnia.", "check_against_measurements": "At this dose the method failed its check. With La, Al and Y, mean shifts from the blank were 0.165 V off, where predicting no shift gives 0.166, though the three came out in the measured order. From the stack with no layer, which wasn't the check's zero, they were 0.05 V off. The measured values were interpolated or scaled from other doses, and the other elements and quantities are unchecked at this one. No measured shift was compared for P. No measured shift was compared for Yb.", "limits": "There is no silicon channel, gate metal or fixed charge, and the layer was put at the interface by hand. The potentials have no explicit long-range electrostatics. PET-MAD's energies favour large dipoles more than r²SCAN's do, so it probably exaggerates differences between layers. The slab's free faces can set its gap. The melt's height is fixed by an assumed volume for each oxide, which the added thickness mostly repeats.", "note": "This is one small glass. Its step scatters from glass to glass by 0.6 to 1.2 V, depending on the layer, so only the mean of many is a prediction. A state's shares are of its weight inside VASP's PAW spheres, and another division would give other shares.", "zero_of_the_shifts": "The blank only adds HfO₂ to HfO₂, which should shift nothing, yet its vacuum step lies 0.21 ± 0.05 V from that of the stack with no layer, for an unknown cause. So the zero of these shifts is unsure by about that much, and those from the blank were mostly more negative than the measured ones. This layer's mean shift is negative from the blank and positive from the stack with no layer, so the calculation doesn't show which way it moves a threshold.", "threshold_shift_of_all_cells_V": {"mean": -0.205, "standard_error": 0.078, "cells": 126, "mean_from_the_stack_with_no_layer": 0.014}, "r2SCAN": {"vacuum_step_hafnia_less_silica_eV": -0.502, "slab_gap_eV": 4.491, "highest_filled_state_shares": {"Si": 0.0, "O": 0.92, "Hf": 0.06, "Yb": 0.01, "P": 0.0}, "lowest_empty_state_shares": {"Si": 0.01, "O": 0.17, "Hf": 0.77, "Yb": 0.05, "P": 0.0}, "threshold_shift_V": -0.832, "largest_force_left_eV_per_angstrom": 0.233, "dopants": {"P": {"effective_coordination_number": 3.92, "oxygen_bond_angstrom": 1.532, "share_of_its_oxygens_on_Si": 0.38, "share_of_its_oxygens_on_Hf": 0.5}, "Yb": {"effective_coordination_number": 5.75, "oxygen_bond_angstrom": 2.224, "share_of_its_oxygens_on_Si": 0.69, "share_of_its_oxygens_on_Hf": 0.31}}, "Si_O_Si_bridges": 44, "oxygens_on_one_Si": 9, "O_O_bonds": 0}, "structure_from_the_learned_potentials": {"cell_angstrom": [10.5, 10.5, 28.0], "elements": "Si O O Si Si O O O O Si O O O Si O Si O Si O O O O Si O Si Si Si Si O O Si O O O Si Si Si Si O O O O Si O O O Si O O O O O O O O Si O O O O O O O O O Si O Si O Si O Si O O O Hf O O Hf O Hf Hf Hf O O Hf Hf O Hf O O O Hf O Hf O O O O O Hf Hf O O Hf O Hf O O O O O O Hf Hf O O Hf O O O O O Hf O Hf O O O Hf O Hf O O O Hf Hf O O Hf O O O O O O Yb P O P O O Yb O O O", "tags": "011110101110101011011100011100110011010010000101001111111101111000100001212211212121211222211211112122212211112111122122121122222212211212112121111111111111", "positions_angstrom": [[6.169, 8.598, 8.421], [6.116, 8.743, 14.839], [9.892, 3.147, 9.726], [9.949, 10.042, 10.753], [7.345, 5.609, 11.801], [3.147, 6.063, 6.662], [1.31, 7.42, 11.63], [7.966, 6.501, 5.919], [5.343, 8.16, 9.798], [6.074, 7.414, 13.923], [5.186, 3.28, 15.854], [3.481, 0.656, 8.082], [5.113, 7.586, 12.552], [1.668, 5.991, 7.352], [7.448, 6.83, 13.051], [1.436, 3.488, 6.053], [0.989, 0.539, 13.639], [1.985, 0.258, 12.283], [7.749, 8.847, 8.613], [10.073, 5.83, 13.62], [4.97, 1.189, 10.106], [0.983, 10.497, 11.084], [9.06, 3.06, 6.399], [9.16, 4.525, 7.043], [2.323, 1.757, 8.27], [10.132, 4.148, 10.971], [5.182, 3.797, 12.789], [1.905, 6.387, 10.426], [2.502, 4.258, 5.04], [5.231, 5.897, 5.262], [8.834, 7.866, 9.338], [8.699, 4.849, 11.306], [0.892, 1.212, 8.791], [1.892, 6.64, 8.832], [5.008, 7.08, 10.979], [0.079, 4.342, 13.818], [6.396, 6.218, 6.406], [2.068, 7.971, 12.988], [6.425, 4.864, 7.343], [9.197, 1.808, 7.432], [8.377, 7.206, 10.736], [5.918, 7.503, 7.262], [6.14, 3.351, 6.766], [2.119, 2.193, 6.717], [5.834, 2.175, 7.836], [2.896, 2.719, 9.475], [3.899, 4.96, 5.689], [2.8, 9.378, 12.668], [10.445, 3.09, 5.458], [4.702, 3.563, 6.017], [2.732, 6.868, 13.915], [2.983, 1.432, 11.877], [0.847, 5.183, 10.587], [0.17, 3.523, 12.37], [3.489, 6.452, 10.822], [3.838, 2.192, 10.709], [4.556, 3.473, 11.34], [9.139, 0.684, 9.914], [7.493, 2.953, 5.884], [4.081, 4.704, 13.543], [6.106, 5.906, 10.79], [10.124, 8.783, 9.706], [9.997, 3.285, 14.864], [9.209, 6.753, 8.25], [0.376, 6.528, 6.432], [5.028, 0.92, 8.5], [5.786, 6.184, 14.961], [9.854, 1.72, 8.914], [5.696, 10.062, 8.0], [9.309, 6.097, 6.802], [1.32, 4.409, 7.413], [3.01, 5.37, 14.537], [7.373, 10.086, 21.142], [7.68, 6.064, 17.087], [2.119, 2.35, 22.908], [5.623, 3.722, 21.433], [3.386, 5.441, 16.122], [5.357, 0.951, 18.27], [3.875, 6.305, 22.535], [2.134, 8.709, 19.304], [2.123, 3.72, 21.435], [5.882, 9.898, 16.606], [9.122, 8.972, 21.435], [5.354, 6.277, 18.145], [5.626, 5.16, 22.959], [7.161, 2.069, 18.576], [0.392, 7.3, 18.841], [7.371, 7.56, 20.951], [0.375, 6.307, 22.535], [0.37, 7.559, 20.951], [9.123, 7.602, 22.908], [5.728, 8.577, 19.348], [2.032, 9.921, 17.653], [5.624, 10.41, 22.958], [2.045, 4.731, 17.59], [2.231, 0.918, 18.997], [9.124, 6.199, 19.139], [5.546, 3.352, 19.259], [2.12, 7.6, 22.91], [1.89, 9.898, 15.548], [2.122, 8.971, 21.437], [7.374, 6.307, 22.535], [3.868, 7.559, 20.952], [7.491, 8.74, 17.253], [0.373, 1.058, 22.533], [0.373, 10.085, 21.145], [0.348, 2.097, 18.875], [2.377, 6.295, 18.8], [9.059, 0.998, 18.914], [0.703, 8.502, 13.842], [0.369, 2.308, 20.949], [0.359, 5.904, 17.305], [0.357, 3.448, 17.341], [9.144, 4.748, 17.7], [7.419, 7.401, 18.741], [9.123, 10.41, 22.959], [3.866, 2.308, 20.949], [5.942, 5.096, 16.597], [0.374, 4.836, 21.146], [2.124, 10.409, 22.959], [2.067, 3.583, 19.36], [5.62, 2.352, 22.904], [0.472, 0.844, 17.197], [4.001, 7.62, 18.838], [2.126, 5.159, 22.96], [3.873, 1.058, 22.534], [9.12, 2.352, 22.904], [3.873, 4.835, 21.145], [5.62, 7.601, 22.907], [9.123, 3.722, 21.433], [7.42, 3.593, 17.291], [7.374, 1.058, 22.532], [3.872, 10.084, 21.145], [9.193, 3.493, 19.296], [2.913, 2.879, 17.158], [5.622, 8.972, 21.434], [3.863, 2.216, 18.816], [7.368, 2.311, 20.948], [7.484, 0.699, 16.961], [9.132, 10.046, 17.492], [9.124, 5.16, 22.959], [9.088, 8.735, 19.234], [7.374, 4.837, 21.143], [3.951, 9.084, 17.348], [1.643, 4.46, 14.51], [5.046, 0.781, 15.446], [1.221, 2.293, 15.618], [0.65, 9.855, 14.664], [0.378, 8.746, 17.455], [4.636, 2.159, 14.959], [5.353, 2.37, 13.577], [3.152, 2.146, 14.679], [9.44, 7.562, 12.557], [9.259, 9.597, 12.108], [9.795, 9.991, 15.274], [6.646, 4.428, 12.724]]}, "structure_after_r2SCAN": {"cell_angstrom": [10.5, 10.5, 28.0], "elements": "Si O O Si Si O O O O Si O O O Si O Si O Si O O O O Si O Si Si Si Si O O Si O O O Si Si Si Si O O O O Si O O O Si O O O O O O O O Si O O O O O O O O O Si O Si O Si O Si O O O Hf O O Hf O Hf Hf Hf O O Hf Hf O Hf O O O Hf O Hf O O O O O Hf Hf O O Hf O Hf O O O O O O Hf Hf O O Hf O O O O O Hf O Hf O O O Hf O Hf O O O Hf Hf O O Hf O O O O O O Yb P O P O O Yb O O O", "tags": "011110101110101011011100011100110011010010000101001111111101111000100001212211212121211222211211112122212211112111122122121122222212211212112121111111111111", "positions_angstrom": [[6.169, 8.598, 8.421], [6.461, 8.672, 14.677], [9.931, 3.118, 9.769], [9.996, 10.044, 10.757], [7.581, 5.72, 11.567], [3.147, 6.063, 6.662], [1.443, 7.325, 11.487], [7.966, 6.501, 5.919], [5.355, 8.179, 9.782], [6.338, 7.336, 13.806], [5.636, 3.203, 15.538], [3.481, 0.656, 8.082], [5.321, 7.5, 12.473], [1.668, 5.991, 7.352], [7.681, 6.773, 12.946], [1.436, 3.488, 6.053], [1.276, 0.476, 13.622], [2.144, 0.212, 12.169], [7.749, 8.847, 8.613], [10.428, 5.924, 13.591], [5.0, 1.153, 10.097], [1.038, 10.498, 11.053], [9.06, 3.06, 6.399], [9.16, 4.525, 7.043], [2.323, 1.757, 8.27], [10.325, 4.093, 11.003], [5.485, 3.776, 12.552], [2.075, 6.249, 10.383], [2.502, 4.258, 5.04], [5.231, 5.897, 5.262], [8.843, 7.887, 9.309], [9.061, 5.078, 11.224], [0.892, 1.212, 8.791], [1.892, 6.64, 8.832], [5.143, 7.024, 10.911], [0.288, 4.412, 13.848], [6.396, 6.218, 6.406], [2.273, 7.888, 12.798], [6.425, 4.864, 7.343], [9.197, 1.808, 7.432], [8.325, 7.242, 10.69], [5.918, 7.503, 7.262], [6.14, 3.351, 6.766], [2.119, 2.193, 6.717], [5.834, 2.175, 7.836], [2.944, 2.737, 9.426], [3.899, 4.96, 5.689], [2.977, 9.308, 12.414], [10.445, 3.09, 5.458], [4.702, 3.563, 6.017], [2.946, 6.773, 13.702], [3.039, 1.477, 11.803], [1.196, 4.922, 10.617], [0.168, 3.477, 12.47], [3.647, 6.36, 10.759], [3.911, 2.226, 10.651], [4.717, 3.503, 11.157], [9.16, 0.66, 9.909], [7.493, 2.953, 5.884], [4.399, 4.653, 13.363], [6.262, 5.901, 10.604], [10.14, 8.767, 9.716], [10.191, 3.603, 15.091], [9.209, 6.753, 8.25], [0.376, 6.528, 6.432], [5.028, 0.92, 8.5], [6.075, 6.102, 14.823], [9.854, 1.72, 8.914], [5.696, 10.062, 8.0], [9.309, 6.097, 6.802], [1.32, 4.409, 7.413], [3.287, 5.285, 14.321], [7.877, 9.828, 20.847], [8.184, 5.872, 16.729], [2.624, 2.093, 22.613], [6.128, 3.464, 21.137], [3.666, 5.351, 15.887], [5.838, 0.749, 18.006], [4.379, 6.048, 22.24], [2.642, 8.505, 19.022], [2.627, 3.463, 21.14], [6.346, 9.809, 16.428], [9.627, 8.714, 21.14], [5.841, 6.048, 17.899], [6.13, 4.902, 22.664], [7.704, 1.912, 18.352], [0.843, 7.07, 18.565], [7.876, 7.302, 20.656], [0.879, 6.049, 22.24], [0.874, 7.301, 20.656], [9.627, 7.344, 22.613], [6.214, 8.34, 19.069], [2.524, 9.704, 17.39], [6.129, 10.152, 22.663], [2.543, 4.566, 17.413], [2.745, 0.708, 18.701], [9.597, 5.953, 18.768], [6.054, 3.124, 18.995], [2.624, 7.342, 22.615], [2.29, 9.567, 15.302], [2.626, 8.713, 21.141], [7.879, 6.049, 22.239], [4.372, 7.301, 20.657], [7.935, 8.571, 17.022], [0.878, 0.8, 22.238], [0.877, 9.827, 20.85], [0.862, 1.862, 18.609], [2.856, 6.105, 18.61], [9.626, 0.747, 18.692], [0.923, 8.448, 13.618], [0.874, 2.051, 20.654], [0.884, 5.708, 17.04], [0.934, 3.259, 17.164], [9.655, 4.487, 17.265], [7.906, 7.156, 18.445], [9.627, 10.152, 22.663], [4.371, 2.051, 20.654], [6.456, 4.924, 16.354], [0.879, 4.578, 20.85], [2.628, 10.151, 22.664], [2.609, 3.338, 19.113], [6.125, 2.094, 22.609], [1.016, 0.691, 16.88], [4.485, 7.424, 18.562], [2.63, 4.901, 22.665], [4.378, 0.8, 22.238], [9.625, 2.094, 22.609], [4.378, 4.577, 20.85], [6.125, 7.344, 22.612], [9.628, 3.465, 21.138], [7.875, 3.403, 17.034], [7.878, 0.8, 22.236], [4.377, 9.827, 20.85], [9.647, 3.241, 18.947], [3.435, 2.733, 16.897], [6.127, 8.715, 21.139], [4.358, 2.011, 18.546], [7.873, 2.053, 20.653], [7.99, 0.543, 16.785], [9.582, 9.818, 17.296], [9.629, 4.902, 22.663], [9.553, 8.466, 18.973], [7.878, 4.58, 20.848], [4.427, 8.914, 17.091], [1.944, 4.31, 14.25], [5.598, 0.706, 15.194], [1.7, 2.237, 15.415], [0.983, 9.702, 14.559], [0.84, 8.574, 17.251], [5.1, 2.045, 14.697], [5.699, 2.307, 13.266], [3.599, 1.958, 14.495], [9.643, 7.512, 12.456], [9.356, 9.556, 12.116], [10.136, 9.803, 15.176], [6.938, 4.41, 12.402]]}, "run_times": ["melt and quench of 2 cells with the learned potential PET-MAD, 64 runs (156 atoms): 1,892 to 5,159 s each on 4 vCPUs (AMD EPYC, Intel Xeon).", "r²SCAN relaxation in VASP, 128 runs (156 atoms): 728 to 9,802 s each on 16 vCPUs (AMD EPYC, Intel Xeon).", "HSE06 single point in VASP, 4 runs (156 atoms): 1,035 to 1,265 s each on 16 vCPUs (AMD EPYC, Intel Xeon)."]}